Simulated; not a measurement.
{"material": "amorphous Si₅₃Ca₄₇ oxide", "nominal_atomic_percent": {"Ca": 18.58, "O": 60.47, "Si": 20.95}, "how_its_cells_were_made": "The learned potential PET-MAD-S 1.6 cooled 6 melts of about 100 atoms (starting temperature 3500 to 4000 K) at 78 to 88 K/ps, with its pressure corrected to DFT's, to 45% of their starting temperature, and then to 300 K in a few ps. VASP, in r²SCAN+rVV10 without spin, then relaxed each glass's atoms and volume at 0 K. Springs kept the hot anions from pairing. So fast a quench leaves more disorder than a real glass has, and the composition may really crystallise or unmix.", "cell": "Number 3 of 6. One cell's values scatter about the glass's.", "atoms_in_the_cell": {"Ca": 19, "O": 61, "Si": 21}, "structure": {"method": "A learned potential's quench, last relaxed in r²SCAN+rVV10 by our DFT code.", "cubic_cell_side_angstrom": 11.205, "positions_angstrom": {"Ca": [[7.3, 1.38, 10.72], [2.58, 4.38, 4.71], [5.9, 9.31, 6.07], [5.75, 5.81, 6.36], [5.76, 2.68, 2.59], [0.26, 2.72, 6.34], [2.83, 4.88, 1.16], [0.3, 10.85, 5.01], [10.95, 5.91, 2.08], [9.28, 8.28, 5.76], [1.6, 5.13, 8.65], [8.9, 5.0, 7.79], [0.61, 2.85, 10.89], [2.56, 7.84, 3.95], [5.27, 6.33, 9.67], [6.92, 1.53, 7.01], [1.35, 7.56, 10.66], [5.2, 10.06, 1.93], [3.53, 0.74, 10.59]], "O": [[2.63, 8.76, 7.26], [10.26, 4.42, 4.83], [0.52, 10.47, 2.41], [8.17, 3.76, 3.35], [8.75, 6.24, 3.67], [1.47, 1.62, 1.87], [1.72, 0.49, 7.14], [1.38, 0.91, 9.82], [9.55, 1.97, 10.29], [1.06, 7.89, 1.96], [1.08, 4.81, 6.4], [7.34, 6.41, 8.54], [6.53, 8.64, 9.64], [7.77, 4.86, 5.78], [0.31, 8.91, 6.17], [7.65, 10.46, 2.85], [8.38, 9.4, 0.47], [10.61, 0.94, 7.99], [7.73, 1.96, 1.59], [10.11, 6.36, 6.48], [8.79, 1.4, 3.93], [1.22, 4.04, 2.76], [0.35, 1.86, 4.28], [4.16, 4.23, 3.02], [10.89, 9.19, 0.15], [6.94, 0.05, 5.32], [0.82, 7.25, 8.44], [4.85, 0.75, 3.27], [2.55, 2.54, 5.86], [4.97, 7.66, 7.5], [10.29, 2.72, 2.08], [4.07, 6.15, 4.79], [11.03, 3.45, 8.65], [4.08, 0.32, 5.91], [6.97, 7.68, 4.94], [4.91, 4.89, 0.13], [3.0, 10.69, 1.27], [9.13, 8.24, 9.42], [0.66, 9.82, 8.65], [9.39, 10.31, 4.88], [3.82, 1.9, 8.07], [6.2, 5.8, 3.19], [8.68, 2.69, 7.79], [2.4, 11.19, 3.86], [1.1, 5.33, 11.07], [0.76, 6.41, 4.35], [9.81, 8.83, 2.6], [3.42, 7.68, 9.67], [7.77, 8.8, 7.28], [3.07, 3.11, 10.69], [5.56, 10.69, 11.02], [5.57, 3.38, 6.72], [3.75, 6.76, 2.3], [9.67, 6.95, 0.52], [5.24, 2.17, 0.48], [5.55, 3.2, 9.39], [6.74, 0.1, 8.79], [4.45, 9.96, 8.71], [4.37, 9.52, 4.18], [3.87, 4.79, 8.17], [7.24, 8.01, 2.31]], "Si": [[7.26, 6.96, 3.56], [4.57, 5.79, 3.27], [3.83, 8.46, 8.31], [7.69, 8.01, 8.64], [5.89, 10.17, 9.54], [8.31, 9.21, 2.07], [8.17, 11.14, 4.31], [4.64, 3.38, 8.01], [9.89, 2.25, 8.77], [1.01, 8.59, 7.58], [8.79, 2.4, 2.66], [0.01, 9.06, 1.77], [9.47, 8.33, 10.99], [8.69, 4.78, 4.51], [0.01, 5.67, 5.55], [1.94, 0.1, 2.27], [0.54, 2.59, 2.89], [0.8, 0.21, 8.53], [4.01, 11.09, 4.32], [3.07, 1.33, 6.72], [4.68, 3.39, 10.81]]}}, "density": {"method": "The volume that VASP's r²SCAN+rVV10 gave after the learned potential's quench.", "known_error": "It was 4% from the measured density (root mean square) in 45 oxide glasses and dense films.", "g_per_cm3": 2.75}, "thermal_conductivity": {"method": "Calculated by the harmonic theory of Allen and Feldman, in r²SCAN+rVV10 without spin, by our plane-wave PAW DFT code. That relaxed the cell's atoms again at its volume, to 0.003 eV/Å, and found its force constants by perturbation theory, at 500 eV and Γ. They were interpolated to 4×4×4 wavevectors, with the long-ranged forces of the Born charges. A mode's diffusivity sums its couplings to the others by the heat flux, and we gave that sum's delta function a Gaussian's standard deviation of 1.2 meV, which is four spacings of the lower half of the modes. The modes have Bose–Einstein statistics, and the structure is frozen at every temperature. Anharmonicity, the long free paths of sound waves, any electrons' heat and a film's interfaces are left out.", "known_error": "It usually reads low, and it failed its check on films. For about 55 bulk oxide glasses at room temperature, it gave a median 0.8 of the measured value, and 0.65 to 1.1 for eight in ten. About a quarter of those were measured as diffusivities, which we multiplied by our own heat capacities. For 19 oxide and nitride films the median was 0.8 too, but that range was 0.5 to 1.6, and it predicted the changes between one laboratory's films no better than assuming none. In–Zn and In–Ga–Zn oxides read 0.45 to 0.75, and no oxide of Hf or Zr could be checked. Other temperatures are nearly unchecked, and the cold values can be much lower still, as Si₃N₄'s was at 100 K.", "cautions": ["Some of these results are doubtful; see the notes after them."], "at_300_k_w_per_m_k": 0.827, "along_x_y_and_z_at_300_k_w_per_m_k": [0.868, 0.876, 0.735], "by_temperature_w_per_m_k": {"100 K": 0.477, "150 K": 0.626, "200 K": 0.719, "250 K": 0.782, "300 K": 0.827, "400 K": 0.886, "500 K": 0.921, "600 K": 0.944}, "notes_on_the_results": {"cautions": ["In this cell, some interpolated modes away from Γ are imaginary, and are left out."]}}, "dielectric_response": {"method": "Perturbation theory in r²SCAN+rVV10 by our DFT code, on a shifted 2×2×2 mesh, with the ions' part from the harmonic modes at Γ. One soft mode can dominate that part in a cell.", "known_error": "These weren't themselves checked against measurements. In 356 oxide cells both constants were a median 2% above those of a method in VASP, whose static constant erred by about 25% against measured oxides. That one was 1.6 to 1.8 times too high for five of nine films with much La or Zr, and only 0.4 to 0.6 of the four highest measured constants, those of Nb₂O₅, SrTa₂O₆, LaLuO₃ and a bismuth borate.", "electronic_dielectric_constant": 2.63, "static_dielectric_constant": 9.02, "mean_born_charges_e": {"Ca": 2.34, "O": -1.76, "Si": 3.0}}, "run_times": ["r²SCAN+rVV10 relaxation, perturbation theory with a field and Allen–Feldman sums in our DFT code (101 atoms): 501 s on 16 vCPUs (AMD EPYC)."]}